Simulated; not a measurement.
{"formula": "Ba2Sr(BO3)2", "space_group": "C2/m", "property": "spin–orbit splittings at the band edges", "method": {"name": "r²SCAN with spin–orbit coupling", "program": "dft", "known_error": "In our tests on 11 semiconductors with no atom heavier than tellurium, r²SCAN's split-off energies were typically 5% under the measured ones (in Carrier and Wei, arXiv:cond-mat/0403409), while its gaps are usually too narrow, and its spin splittings have had only one test against measurement (Sakano et al., arXiv:1205.3005)."}, "notes": ["The bands, and so the gap, were made self-consistent with spin–orbit coupling, with no atom moved.", "The crystal has an inversion, which with time reversal keeps every level twofold, so no band's spins are split.", "The remaining notes are on the crystal's structure and ground state.", "The gap in r²SCAN is typically 20 to 30% too narrow, by our tests."], "structure": {"cell": {"a": 9.827, "b": 5.492, "c": 6.896, "beta": 119.61}, "sites": [["Ba", "4i", 0.2063, 0, 0.683], ["Sr", "2a", 0, 0, 0], ["B", "4i", 0.4485, 0, 0.2555], ["O", "4i", 0.2882, 0, 0.1666], ["O", "8j", 0.0303, 0.2825, 0.2946]], "relaxed_in": "r²SCAN", "starting_structure": "a calculated one, made by putting other elements into a structure from the Materials Project or the Crystallography Open Database and relaxing it with the learned potential PET-OMat"}, "values": {"r²SCAN_gap_without_the_coupling_eV": 4.24, "r²SCAN_gap_with_the_coupling_eV": 4.24, "valence_top_at": "Γ", "conduction_bottom_at": "Γ", "valence_spin_splitting_meV": 0, "valence_spin_splitting_coefficient_α_eV_Å": 0, "conduction_spin_splitting_meV": 0, "conduction_spin_splitting_coefficient_α_eV_Å": 0}, "ground_state": {"method": "r²SCAN", "program": "dft", "energy_above_hull_meV_per_atom": 0, "magnetic_order": "none"}, "notes_on_the_results": {"notes": ["Without the coupling, neither edge is a threefold level that lies clear of the other bands, so no split-off energy is given."]}, "run_times": {"this_property": ["r²SCAN+SOC single point with band energies (11 atoms, 60 k-points, with a search for the band edges over many further k-points): 10 s on 16 vCPUs (AMD EPYC)."]}}